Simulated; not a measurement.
{"series": "AlN with 3 X on cation sites and 1 anion vacancy, in a cell of 48 formula units, stress-free", "what_changes": "the element X", "about": "These values are gathered from the members' own records, and the series may have further members that aren't given here. A pair of members is compared in the methods that have both. The methods disagree on it if two put it in opposite orders, each by more than any stated margin, and it's otherwise too close to tell if one is within that margin. Signs are counted likewise. A percentage is null where the mean size is within the margin. Agreement between methods doesn't show that they're right.", "quantities": [{"quantity": "the rock salt phase's energy over the wurtzite phase's, in meV per formula unit", "methods_and_checks": ["DFT, from structures that the learned potential PET-MAD proposed. Each semilocal functional has its own relaxations, and any other method is a single point on those of r²SCAN+rVV10. Rock salt's cations are always quasi-random. The nearest checks against measurements follow, for r²SCAN+rVV10. The dopant's share past which rock salt is lower than wurtzite, against where it first appears in films: 33% off on 4 values (mark 25%). This missed our marks. It's 49% against 35 to 40% in AlScN, 37% against 58% in ZnMgO, and 19% against 30% in AlCrN."], "members": [{"member": "Mg", "r²SCAN+rVV10": 228.0, "r²SCAN": 268.8, "PBEsol": 145.9, "LDA": 129.6, "HSE06": 223.7}, {"member": "Ca", "r²SCAN+rVV10": 286.2, "r²SCAN": 326.3, "PBEsol": 194.6, "LDA": 180.1, "HSE06": 282.1}, {"member": "Zn", "r²SCAN+rVV10": 285.5, "r²SCAN": 327.6, "PBEsol": 201.1, "LDA": 187.6, "HSE06": 282.6}, {"member": "Be", "r²SCAN+rVV10": 280.5, "r²SCAN": 320.3, "PBEsol": 191.9, "LDA": 177.9, "HSE06": 272.6}], "agreement": {"margin": 2.0, "all methods": {"on_each_member's_sign": {"agree": 4, "disagree": 0}, "on_each_pair's_order": {"agree": 5, "disagree": 0, "too_close_to_tell": 1}}, "r²SCAN against r²SCAN+rVV10": {"on_each_member's_sign": {"agree": 4, "disagree": 0}, "on_each_pair's_order": {"agree": 5, "disagree": 0, "too_close_to_tell": 1}, "mean_difference": 40.7, "mean_absolute_difference_as_percent_of_the_mean_size": 15.1, "mean_absolute_difference_in_changes_between_members_as_percent_of_their_mean_size": 4.2}, "PBEsol against r²SCAN+rVV10": {"on_each_member's_sign": {"agree": 4, "disagree": 0}, "on_each_pair's_order": {"agree": 5, "disagree": 0, "too_close_to_tell": 1}, "mean_difference": -86.7, "mean_absolute_difference_as_percent_of_the_mean_size": 32.1, "mean_absolute_difference_in_changes_between_members_as_percent_of_their_mean_size": 18.2}, "LDA against r²SCAN+rVV10": {"on_each_member's_sign": {"agree": 4, "disagree": 0}, "on_each_pair's_order": {"agree": 5, "disagree": 0, "too_close_to_tell": 1}, "mean_difference": -101.0, "mean_absolute_difference_as_percent_of_the_mean_size": 37.5, "mean_absolute_difference_in_changes_between_members_as_percent_of_their_mean_size": 16.0}, "HSE06 against r²SCAN+rVV10": {"on_each_member's_sign": {"agree": 4, "disagree": 0}, "on_each_pair's_order": {"agree": 5, "disagree": 0, "too_close_to_tell": 1}, "mean_difference": -4.8, "mean_absolute_difference_as_percent_of_the_mean_size": 1.8, "mean_absolute_difference_in_changes_between_members_as_percent_of_their_mean_size": 8.5}}}, {"quantity": "the wurtzite phase's gap, in eV", "methods_and_checks": ["DFT, from structures that the learned potential PET-MAD proposed. Each semilocal functional has its own relaxations, and any other method is a single point on those of r²SCAN+rVV10. The gap counts a defect's level. The nearest checks against measurements follow. The HSE06 gap, against AlScN, AlBN, AlYN and ZnMgO films: 12% off on 13 values (mark 10%); the changes are 39% off; 7 of 8 go the right way. This missed our marks."], "members": [{"member": "Mg", "r²SCAN+rVV10": 1.8, "r²SCAN": 1.9, "PBEsol": 1.46, "LDA": 1.48, "HSE06": 2.53}, {"member": "Ca", "r²SCAN+rVV10": 1.95, "r²SCAN": 1.94, "PBEsol": 1.55, "LDA": 1.62, "HSE06": 2.69}, {"member": "Zn", "r²SCAN+rVV10": 1.72, "r²SCAN": 1.82, "PBEsol": 1.44, "LDA": 1.45, "HSE06": 2.52}, {"member": "Be", "r²SCAN+rVV10": 2.22, "r²SCAN": 2.33, "PBEsol": 1.87, "LDA": 1.87, "HSE06": 3.02}], "agreement": {"margin": 0.03, "all methods": {"on_each_member's_sign": {"agree": 4, "disagree": 0}, "on_each_pair's_order": {"agree": 5, "disagree": 0, "too_close_to_tell": 1}}, "r²SCAN against r²SCAN+rVV10": {"on_each_member's_sign": {"agree": 4, "disagree": 0}, "on_each_pair's_order": {"agree": 6, "disagree": 0}, "mean_difference": 0.075, "mean_absolute_difference_as_percent_of_the_mean_size": 4.2, "mean_absolute_difference_in_changes_between_members_as_percent_of_their_mean_size": 21.8}, "PBEsol against r²SCAN+rVV10": {"on_each_member's_sign": {"agree": 4, "disagree": 0}, "on_each_pair's_order": {"agree": 5, "disagree": 0, "too_close_to_tell": 1}, "mean_difference": -0.343, "mean_absolute_difference_as_percent_of_the_mean_size": 17.8, "mean_absolute_difference_in_changes_between_members_as_percent_of_their_mean_size": 22.4}, "LDA against r²SCAN+rVV10": {"on_each_member's_sign": {"agree": 4, "disagree": 0}, "on_each_pair's_order": {"agree": 5, "disagree": 0, "too_close_to_tell": 1}, "mean_difference": -0.318, "mean_absolute_difference_as_percent_of_the_mean_size": 16.5, "mean_absolute_difference_in_changes_between_members_as_percent_of_their_mean_size": 15.2}, "HSE06 against r²SCAN+rVV10": {"on_each_member's_sign": {"agree": 4, "disagree": 0}, "on_each_pair's_order": {"agree": 5, "disagree": 0, "too_close_to_tell": 1}, "mean_difference": 0.767, "mean_absolute_difference_as_percent_of_the_mean_size": 39.9, "mean_absolute_difference_in_changes_between_members_as_percent_of_their_mean_size": 16.4}}}, {"quantity": "the barrier to uniform reversal by the layered hexagonal structure, in meV per formula unit", "methods_and_checks": ["DFT, from structures that the learned potential PET-MAD proposed. Each semilocal functional has its own relaxations, and any other method is a single point on those of r²SCAN+rVV10. A barrier is its top over the starting state, so it leaves out the larger climb from any lower structure on the way. Barriers have no measured values. The nearest checks against measurements follow, for r²SCAN+rVV10. The steepest slope of a uniform reversal's energy against its polarisation, in stress-free cells, against alloy films' coercive fields: 4.0 times as large on 9 values (mark 50%). This missed our marks. In clamped AlScN it's 6 times. Films switch by nuclei and moving walls. That slope's relative changes, against those of coercive fields: the changes are 39% off; 12 of 14 go the right way. This met our marks."], "members": [{"member": "Mg", "r²SCAN+rVV10": 168.2, "r²SCAN": 176.8, "PBEsol": 142.6, "LDA": 141.0, "HSE06": 168.0}, {"member": "Ca", "r²SCAN+rVV10": 188.3, "r²SCAN": 196.3, "PBEsol": 156.8, "LDA": 155.2, "HSE06": 186.5}, {"member": "Zn", "r²SCAN+rVV10": 194.0, "r²SCAN": 203.2, "PBEsol": 166.6, "LDA": 165.9, "HSE06": 193.5}, {"member": "Be", "r²SCAN+rVV10": 185.9, "r²SCAN": 195.0, "PBEsol": 158.3, "LDA": 156.6, "HSE06": 185.8}], "agreement": {"margin": 2.0, "all methods": {"on_each_member's_sign": {"agree": 4, "disagree": 0}, "on_each_pair's_order": {"agree": 5, "disagree": 0, "too_close_to_tell": 1}}, "r²SCAN against r²SCAN+rVV10": {"on_each_member's_sign": {"agree": 4, "disagree": 0}, "on_each_pair's_order": {"agree": 5, "disagree": 0, "too_close_to_tell": 1}, "mean_difference": 8.73, "mean_absolute_difference_as_percent_of_the_mean_size": 4.7, "mean_absolute_difference_in_changes_between_members_as_percent_of_their_mean_size": 5.1}, "PBEsol against r²SCAN+rVV10": {"on_each_member's_sign": {"agree": 4, "disagree": 0}, "on_each_pair's_order": {"agree": 5, "disagree": 0, "too_close_to_tell": 1}, "mean_difference": -28.0, "mean_absolute_difference_as_percent_of_the_mean_size": 15.2, "mean_absolute_difference_in_changes_between_members_as_percent_of_their_mean_size": 22.4}, "LDA against r²SCAN+rVV10": {"on_each_member's_sign": {"agree": 4, "disagree": 0}, "on_each_pair's_order": {"agree": 5, "disagree": 0, "too_close_to_tell": 1}, "mean_difference": -29.4, "mean_absolute_difference_as_percent_of_the_mean_size": 16.0, "mean_absolute_difference_in_changes_between_members_as_percent_of_their_mean_size": 23.7}, "HSE06 against r²SCAN+rVV10": {"on_each_member's_sign": {"agree": 4, "disagree": 0}, "on_each_pair's_order": {"agree": 5, "disagree": 0, "too_close_to_tell": 1}, "mean_difference": -0.65, "mean_absolute_difference_as_percent_of_the_mean_size": 0.4, "mean_absolute_difference_in_changes_between_members_as_percent_of_their_mean_size": 6.8}}}, {"quantity": "the barrier on the lowest free path found, in meV per formula unit", "methods_and_checks": ["DFT, from structures that the learned potential PET-MAD proposed. Each semilocal functional has its own relaxations, and any other method is a single point on those of r²SCAN+rVV10. A barrier is its top over the starting state, so it leaves out the larger climb from any lower structure on the way. On a free path the rows of atoms needn't reverse in step, so its barrier depends on the cell's size. The main method is r²SCAN+rVV10. The other methods have only the saddle that is highest in the main one. Barriers have no measured values. The nearest checks against measurements follow, for r²SCAN+rVV10. The steepest slope of a uniform reversal's energy against its polarisation, in stress-free cells, against alloy films' coercive fields: 4.0 times as large on 9 values (mark 50%). This missed our marks. In clamped AlScN it's 6 times. Films switch by nuclei and moving walls. That slope's relative changes, against those of coercive fields: the changes are 39% off; 12 of 14 go the right way. This met our marks."], "members": [{"member": "Mg", "r²SCAN+rVV10": 80.3, "r²SCAN": 77.1, "PBEsol": 78.7, "LDA": 81.7, "HSE06": 77.8}, {"member": "Ca", "r²SCAN+rVV10": 74.6, "r²SCAN": 71.7, "PBEsol": 72.7, "LDA": 75.5, "HSE06": 71.9}, {"member": "Zn", "r²SCAN+rVV10": 83.4, "r²SCAN": 80.0, "PBEsol": 81.4, "LDA": 84.6, "HSE06": 80.2}, {"member": "Be", "r²SCAN+rVV10": 80.0, "r²SCAN": 77.0, "PBEsol": 78.1, "LDA": 81.0, "HSE06": 77.6}], "agreement": {"margin": 2.0, "all methods": {"on_each_member's_sign": {"agree": 4, "disagree": 0}, "on_each_pair's_order": {"agree": 5, "disagree": 0, "too_close_to_tell": 1}}, "r²SCAN against r²SCAN+rVV10": {"on_each_member's_sign": {"agree": 4, "disagree": 0}, "on_each_pair's_order": {"agree": 5, "disagree": 0, "too_close_to_tell": 1}, "mean_difference": -3.12, "mean_absolute_difference_as_percent_of_the_mean_size": 3.9, "mean_absolute_difference_in_changes_between_members_as_percent_of_their_mean_size": 6.4}, "PBEsol against r²SCAN+rVV10": {"on_each_member's_sign": {"agree": 4, "disagree": 0}, "on_each_pair's_order": {"agree": 5, "disagree": 0, "too_close_to_tell": 1}, "mean_difference": -1.85, "mean_absolute_difference_as_percent_of_the_mean_size": 2.3, "mean_absolute_difference_in_changes_between_members_as_percent_of_their_mean_size": 4.5}, "LDA against r²SCAN+rVV10": {"on_each_member's_sign": {"agree": 4, "disagree": 0}, "on_each_pair's_order": {"agree": 5, "disagree": 0, "too_close_to_tell": 1}, "mean_difference": 1.12, "mean_absolute_difference_as_percent_of_the_mean_size": 1.4, "mean_absolute_difference_in_changes_between_members_as_percent_of_their_mean_size": 6.4}, "HSE06 against r²SCAN+rVV10": {"on_each_member's_sign": {"agree": 4, "disagree": 0}, "on_each_pair's_order": {"agree": 5, "disagree": 0, "too_close_to_tell": 1}, "mean_difference": -2.7, "mean_absolute_difference_as_percent_of_the_mean_size": 3.4, "mean_absolute_difference_in_changes_between_members_as_percent_of_their_mean_size": 9.7}}}, {"quantity": "the polarisation that reverses by the layered hexagonal structure, in μC/cm²", "methods_and_checks": ["DFT, from structures that the learned potential PET-MAD proposed. Each semilocal functional has its own relaxations, and any other method is a single point on those of r²SCAN+rVV10. The nearest checks against measurements follow, for r²SCAN+rVV10. The polarisation, against the remanent one of AlScN, AlBN, AlYN, AlGdN, GaScN and ZnMgO films: 7% off on 15 values (mark 10%); the changes are 37% off; 6 of 6 go the right way. This met our marks."], "members": [{"member": "Mg", "r²SCAN+rVV10": 127.4, "r²SCAN": 127.3, "PBEsol": 126.3, "LDA": 128.4}, {"member": "Ca", "r²SCAN+rVV10": 124.4, "r²SCAN": 124.4, "PBEsol": 123.3, "LDA": 125.1}, {"member": "Zn", "r²SCAN+rVV10": 128.7, "r²SCAN": 128.5, "PBEsol": 127.7, "LDA": 129.8}, {"member": "Be", "r²SCAN+rVV10": 130.2, "r²SCAN": 130.0, "PBEsol": 129.2, "LDA": 131.3}], "agreement": {"margin": 0.3, "all methods": {"on_each_member's_sign": {"agree": 4, "disagree": 0}, "on_each_pair's_order": {"agree": 6, "disagree": 0}}, "r²SCAN against r²SCAN+rVV10": {"on_each_member's_sign": {"agree": 4, "disagree": 0}, "on_each_pair's_order": {"agree": 6, "disagree": 0}, "mean_difference": -0.125, "mean_absolute_difference_as_percent_of_the_mean_size": 0.1, "mean_absolute_difference_in_changes_between_members_as_percent_of_their_mean_size": 3.7}, "PBEsol against r²SCAN+rVV10": {"on_each_member's_sign": {"agree": 4, "disagree": 0}, "on_each_pair's_order": {"agree": 6, "disagree": 0}, "mean_difference": -1.05, "mean_absolute_difference_as_percent_of_the_mean_size": 0.8, "mean_absolute_difference_in_changes_between_members_as_percent_of_their_mean_size": 2.1}, "LDA against r²SCAN+rVV10": {"on_each_member's_sign": {"agree": 4, "disagree": 0}, "on_each_pair's_order": {"agree": 6, "disagree": 0}, "mean_difference": 0.975, "mean_absolute_difference_as_percent_of_the_mean_size": 0.8, "mean_absolute_difference_in_changes_between_members_as_percent_of_their_mean_size": 7.0}}}]}